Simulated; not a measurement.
{"material": "amorphous SiO₂/largely crystalline HfO₂ with an oxide layer of 75% Sr and 25% Ti", "family": "dipole layers between amorphous silica and largely crystalline hafnia", "design": {"dopant": "Ti", "codopant": "Sr", "share": 75}, "added_cations_1e14_per_cm2": {"Sr": 5.44, "Ti": 1.81}, "method": "Learned potentials made this structure. NEP89 quenched the two films, and PET-MAD relaxed them, and then, with every mass set to 25 u, melted the middle of the stack at 5000 K, held it at 3200 K for 4.5 ps, cooled it to 1400 K in 9 ps and then to 100 K, and relaxed it. r²SCAN at 500 eV (PAW, Γ point, dipole correction) then relaxed it for up to 12 steps, towards 0.12 eV/Å. Atoms tagged 0 stayed where the potentials put them, and those tagged 2 moved as one body. The undoped stacks' and crystalline oxides' values were calculated beforehand in the DFT code, with the same PAW files. A threshold shift is the vacuum step of a blank, which is the same stack with a layer of HfO₂, less this stack's.", "check_against_measurements": "This method missed its check: for six elements, differences between mean shifts were 0.32 V off, where 0.25 was allowed and predicting no change gives 0.44. That supports a large change's direction, and not its size. The other quantities are unchecked. Measured with Sr alone, in other stacks: the most negative of five caps of unknown dose (Kirsch et al., Applied Physics Letters, 2008), whose shifts were 0.25 to 0.6 V in size (Sivasubramani et al., VLSI Symposium 2007). Measured with Ti alone, in other stacks: about +0.25 V for 1 nm of its oxide (Maeng et al., Applied Physics Letters 96, 082905, 2010).", "limits": "There is no silicon channel, gate metal or fixed charge, and the layer was put at the interface by hand. The potentials have no explicit long-range electrostatics. PET-MAD's energies favour large dipoles more than r²SCAN's do, so it probably exaggerates differences between layers. The slab's free faces can set its gap. The melt's height is fixed by an assumed volume for each oxide, which the added thickness mostly repeats.", "note": "This is one small glass. Its step scatters from glass to glass by 0.6 to 1.2 V, depending on the layer, so only the mean of many is a prediction. A state's shares are as the DFT code divides it among the atoms, and another division would give other shares.", "zero_of_the_shifts": "The blank only adds HfO₂ to HfO₂, which should shift nothing, yet its vacuum step lies 0.26 ± 0.05 V from that of the stack with no layer, for an unknown cause. So the zero of these shifts is unsure by about that much, and those from the blank were mostly more negative than the measured ones.", "threshold_shift_of_all_cells_V": {"mean": -0.927, "standard_error": 0.08, "cells": 128, "mean_from_the_stack_with_no_layer": -0.662}, "r2SCAN": {"vacuum_step_hafnia_less_silica_eV": -1.292, "slab_gap_eV": 3.466, "highest_filled_state_shares": {"Si": 0.03, "O": 0.93, "Hf": 0.02, "Sr": 0.0, "Ti": 0.01}, "lowest_empty_state_shares": {"Si": 0.0, "O": 0.22, "Hf": 0.05, "Sr": 0.01, "Ti": 0.72}, "threshold_shift_V": -0.324, "largest_force_left_eV_per_angstrom": 0.109, "dopants": {"Sr": {"effective_coordination_number": 5.56, "oxygen_bond_angstrom": 2.571, "share_of_its_oxygens_on_Si": 0.59, "share_of_its_oxygens_on_Hf": 0.48}, "Ti": {"effective_coordination_number": 4.04, "oxygen_bond_angstrom": 1.852, "share_of_its_oxygens_on_Si": 0.33, "share_of_its_oxygens_on_Hf": 0.44}}, "Si_O_Si_bridges": 42, "oxygens_on_one_Si": 12, "O_O_bonds": 0}, "structure_from_the_learned_potentials": {"cell_angstrom": [10.5, 10.5, 29.0], "elements": "Si O Si O O O O O O Si O O O O Si Si O Si O Si O O O O Si O Si Si O O Si O O Si Si Si O O O Si O Si O O O Si Si Si Si O O O O O O O O O O O Si Si O O Si O O Si O O O O Hf O O O O O O O O O O O Hf Hf Hf O Hf O O O O O Hf Hf O O Hf O Hf O O O Hf O O O O Hf Hf O O Hf O O O O Hf Hf O O Hf Hf O O Hf O O Hf O O O Hf Hf O O O Hf O Hf O Hf O Sr Sr O O O Sr O Ti Sr Sr O O Sr O O O O Ti", "tags": "111010101100101011100001100001100000100110101101111001101110001000011100111121222112111212221112212122221211222122212111211211122111122112212222111111111111111111", "positions_angstrom": [[4.832, 1.878, 13.405], [7.776, 9.444, 9.786], [2.755, 9.06, 11.523], [9.895, 1.526, 6.135], [4.514, 3.205, 10.271], [2.95, 8.216, 5.412], [5.511, 0.384, 13.663], [3.954, 6.67, 8.837], [9.471, 4.794, 15.049], [0.31, 0.557, 11.998], [7.539, 0.433, 5.366], [5.524, 9.154, 5.337], [1.829, 7.685, 11.613], [8.316, 4.594, 7.778], [7.116, 7.924, 10.011], [4.426, 3.384, 8.66], [5.792, 8.552, 14.555], [7.154, 4.919, 8.843], [0.039, 0.958, 10.388], [0.412, 2.685, 6.677], [1.203, 8.597, 7.324], [1.874, 0.763, 8.302], [1.94, 2.366, 6.261], [7.477, 4.116, 10.188], [8.742, 6.513, 12.245], [10.326, 4.081, 6.112], [7.068, 9.426, 5.808], [8.041, 10.284, 8.407], [0.317, 2.795, 8.306], [5.56, 8.313, 10.025], [4.614, 9.54, 14.028], [9.375, 7.399, 7.358], [2.1, 6.208, 6.907], [9.219, 7.242, 5.74], [4.06, 9.236, 6.067], [2.875, 1.327, 7.112], [9.787, 9.951, 12.532], [3.12, 4.274, 8.332], [8.546, 5.795, 5.415], [8.98, 6.283, 15.171], [3.978, 2.49, 14.598], [1.636, 7.568, 6.134], [7.203, 6.57, 9.084], [5.764, 4.244, 8.307], [3.837, 1.642, 12.124], [3.23, 2.906, 11.283], [8.265, 1.59, 6.243], [4.267, 8.243, 9.081], [0.8, 7.001, 10.547], [2.046, 2.483, 10.284], [6.063, 2.875, 12.996], [0.289, 7.352, 5.207], [3.415, 0.221, 6.068], [10.213, 6.268, 11.518], [3.199, 9.085, 9.979], [9.588, 9.929, 8.071], [9.045, 7.201, 13.707], [0.497, 1.814, 12.995], [7.78, 7.52, 11.444], [7.849, 1.303, 7.822], [10.303, 8.498, 8.121], [2.657, 5.803, 8.381], [1.513, 5.977, 9.535], [7.112, 9.356, 7.44], [8.732, 4.411, 6.234], [4.313, 8.902, 7.618], [8.168, 8.371, 5.206], [1.015, 1.719, 9.331], [1.786, 10.243, 11.992], [0.012, 8.093, 9.669], [4.19, 2.051, 7.758], [7.878, 3.098, 5.741], [3.379, 9.325, 17.224], [8.02, 2.819, 19.28], [0.702, 5.785, 20.187], [5.52, 3.544, 18.62], [0.712, 4.243, 23.793], [4.287, 6.138, 20.058], [4.214, 4.243, 23.793], [0.713, 9.492, 23.794], [9.465, 1.834, 21.784], [2.736, 3.569, 18.959], [1.335, 4.709, 16.448], [7.714, 9.491, 23.793], [7.372, 9.922, 18.289], [4.184, 4.914, 18.319], [6.138, 7.636, 16.386], [4.215, 9.492, 23.793], [2.101, 7.45, 19.724], [5.964, 9.809, 21.974], [5.962, 1.836, 21.784], [9.465, 9.808, 21.973], [6.199, 0.931, 17.914], [9.329, 0.085, 18.131], [0.874, 4.556, 18.328], [2.463, 8.341, 23.364], [4.21, 7.052, 23.731], [1.707, 8.37, 16.717], [9.465, 3.092, 23.366], [0.333, 2.658, 18.612], [4.214, 5.677, 22.263], [7.716, 4.242, 23.794], [7.716, 7.05, 23.734], [4.215, 1.802, 23.74], [9.379, 6.793, 19.665], [2.464, 4.561, 21.975], [4.244, 1.033, 20.08], [3.2, 8.907, 19.162], [9.465, 4.556, 21.971], [5.964, 3.091, 23.367], [9.465, 8.341, 23.364], [7.916, 8.208, 19.356], [0.714, 7.05, 23.737], [4.215, 0.43, 22.268], [2.458, 7.087, 21.78], [5.671, 8.699, 18.167], [0.715, 1.801, 23.739], [3.894, 8.926, 12.674], [6.115, 7.16, 19.65], [10.24, 9.03, 17.018], [2.466, 1.839, 21.785], [2.565, 0.691, 17.612], [9.493, 1.515, 19.587], [2.464, 3.093, 23.368], [0.81, 0.63, 20.19], [0.296, 8.164, 19.061], [2.432, 1.592, 19.401], [5.965, 4.559, 21.975], [5.965, 7.085, 21.782], [6.124, 1.958, 19.598], [7.588, 5.841, 20.175], [2.376, 6.152, 18.254], [7.805, 9.002, 16.521], [7.715, 0.427, 22.266], [0.714, 5.678, 22.264], [7.638, 0.446, 20.154], [4.114, 7.588, 16.381], [7.714, 1.8, 23.736], [0.716, 0.429, 22.267], [5.983, 6.125, 17.935], [7.716, 5.676, 22.264], [9.467, 7.084, 21.782], [5.964, 8.342, 23.363], [2.465, 9.813, 21.976], [4.189, 4.958, 13.87], [1.875, 1.496, 15.307], [2.179, 6.379, 14.45], [8.279, 5.016, 12.56], [9.899, 7.316, 16.033], [7.642, 4.276, 17.39], [10.482, 10.158, 15.488], [2.449, 6.255, 16.178], [8.05, 9.852, 14.096], [0.374, 4.199, 13.128], [9.556, 5.463, 18.213], [2.718, 4.085, 12.219], [0.953, 8.465, 14.005], [7.41, 6.266, 15.651], [5.616, 5.492, 11.994], [3.918, 5.07, 16.345], [3.476, 9.956, 15.11], [6.706, 4.227, 11.853]]}, "structure_after_r2SCAN": {"cell_angstrom": [10.5, 10.5, 29.0], "elements": "Si O Si O O O O O O Si O O O O Si Si O Si O Si O O O O Si O Si Si O O Si O O Si Si Si O O O Si O Si O O O Si Si Si Si O O O O O O O O O O O Si Si O O Si O O Si O O O O Hf O O O O O O O O O O O Hf Hf Hf O Hf O O O O O Hf Hf O O Hf O Hf O O O Hf O O O O Hf Hf O O Hf O O O O Hf Hf O O Hf Hf O O Hf O O Hf O O O Hf Hf O O O Hf O Hf O Hf O Sr Sr O O O Sr O Ti Sr Sr O O Sr O O O O Ti", "tags": "111010101100101011100001100001100000100110101101111001101110001000011100111121222112111212221112212122221211222122212111211211122111122112212222111111111111111111", "positions_angstrom": [[4.816, 1.786, 13.398], [7.777, 9.432, 9.783], [2.727, 9.025, 11.507], [9.895, 1.526, 6.135], [4.516, 3.165, 10.266], [2.95, 8.216, 5.412], [5.463, 0.282, 13.682], [3.954, 6.67, 8.837], [9.276, 4.607, 15.023], [0.286, 0.515, 12.001], [7.539, 0.433, 5.366], [5.524, 9.154, 5.337], [1.82, 7.643, 11.596], [8.316, 4.594, 7.778], [7.117, 7.91, 10.009], [4.426, 3.384, 8.66], [5.686, 8.411, 14.535], [7.154, 4.902, 8.846], [0.032, 0.947, 10.393], [0.412, 2.685, 6.677], [1.203, 8.597, 7.324], [1.874, 0.763, 8.302], [1.94, 2.366, 6.261], [7.467, 4.055, 10.162], [8.71, 6.428, 12.219], [10.326, 4.081, 6.112], [7.068, 9.426, 5.808], [8.041, 10.284, 8.407], [0.317, 2.795, 8.306], [5.563, 8.308, 10.019], [4.549, 9.445, 14.023], [9.375, 7.399, 7.358], [2.1, 6.208, 6.907], [9.219, 7.242, 5.74], [4.06, 9.236, 6.067], [2.875, 1.327, 7.112], [9.755, 9.907, 12.52], [3.12, 4.274, 8.332], [8.546, 5.795, 5.415], [8.804, 6.098, 15.148], [3.96, 2.399, 14.588], [1.636, 7.568, 6.134], [7.201, 6.548, 9.093], [5.764, 4.244, 8.307], [3.84, 1.565, 12.097], [3.238, 2.846, 11.278], [8.265, 1.59, 6.243], [4.267, 8.241, 9.079], [0.779, 6.976, 10.536], [2.044, 2.469, 10.278], [6.052, 2.776, 12.997], [0.289, 7.352, 5.207], [3.415, 0.221, 6.068], [10.2, 6.254, 11.518], [3.187, 9.072, 9.97], [9.588, 9.929, 8.071], [8.949, 7.064, 13.717], [0.499, 1.758, 13.008], [7.764, 7.479, 11.447], [7.849, 1.303, 7.822], [10.303, 8.498, 8.121], [2.657, 5.803, 8.381], [1.5, 5.961, 9.522], [7.112, 9.356, 7.44], [8.732, 4.411, 6.234], [4.313, 8.902, 7.618], [8.168, 8.371, 5.206], [1.007, 1.71, 9.333], [1.757, 10.196, 11.991], [0.005, 8.085, 9.667], [4.19, 2.051, 7.758], [7.878, 3.098, 5.741], [3.212, 9.091, 17.191], [7.761, 2.562, 19.21], [0.456, 5.528, 20.126], [5.272, 3.282, 18.539], [0.452, 3.992, 23.742], [4.028, 5.881, 20.003], [3.954, 3.993, 23.742], [0.453, 9.242, 23.743], [9.205, 1.583, 21.733], [2.494, 3.329, 18.89], [1.146, 4.439, 16.378], [7.454, 9.24, 23.742], [7.162, 9.673, 18.258], [3.952, 4.667, 18.274], [5.953, 7.425, 16.335], [3.955, 9.241, 23.743], [1.869, 7.183, 19.672], [5.704, 9.558, 21.923], [5.702, 1.585, 21.733], [9.205, 9.558, 21.922], [5.941, 0.652, 17.87], [9.108, -0.142, 18.092], [0.637, 4.312, 18.252], [2.203, 8.091, 23.314], [3.95, 6.801, 23.68], [1.536, 8.17, 16.643], [9.205, 2.841, 23.315], [0.093, 2.424, 18.578], [3.954, 5.426, 22.212], [7.456, 3.992, 23.743], [7.456, 6.8, 23.683], [3.955, 1.551, 23.69], [9.132, 6.535, 19.607], [2.203, 4.31, 21.924], [3.983, 0.784, 20.034], [2.995, 8.614, 19.112], [9.205, 4.305, 21.92], [5.704, 2.841, 23.316], [9.205, 8.09, 23.314], [7.665, 7.961, 19.335], [0.454, 6.799, 23.687], [3.955, 0.179, 22.217], [2.198, 6.837, 21.729], [5.444, 8.462, 18.112], [0.455, 1.55, 23.689], [3.86, 8.859, 12.652], [5.868, 6.915, 19.596], [10.057, 8.823, 16.987], [2.206, 1.588, 21.735], [2.345, 0.436, 17.584], [9.249, 1.285, 19.543], [2.204, 2.843, 23.318], [0.558, 0.384, 20.142], [0.068, 7.904, 19.0], [2.175, 1.357, 19.359], [5.705, 4.309, 21.925], [5.705, 6.834, 21.731], [5.865, 1.7, 19.532], [7.338, 5.599, 20.124], [2.134, 5.912, 18.175], [7.627, 8.769, 16.5], [7.455, 0.176, 22.216], [0.453, 5.428, 22.213], [7.386, 0.199, 20.107], [3.925, 7.371, 16.263], [7.454, 1.55, 23.685], [0.455, 0.178, 22.216], [5.751, 5.891, 17.878], [7.456, 5.425, 22.214], [9.207, 6.834, 21.731], [5.704, 8.091, 23.313], [2.205, 9.562, 21.926], [4.185, 4.9, 13.862], [1.83, 1.374, 15.275], [1.955, 6.134, 14.383], [8.305, 4.907, 12.49], [9.702, 7.09, 16.069], [7.39, 4.022, 17.306], [10.295, 9.948, 15.456], [2.242, 6.015, 16.123], [7.991, 9.671, 14.069], [0.418, 4.166, 13.234], [9.306, 5.198, 18.162], [2.75, 4.017, 12.23], [0.877, 8.337, 13.978], [7.211, 6.068, 15.569], [5.654, 5.402, 12.009], [3.71, 4.853, 16.3], [3.393, 9.826, 15.1], [6.718, 4.121, 11.838]]}, "run_times": ["melt and quench of 2 cells with the learned potential PET-MAD, 64 runs (162 atoms): 2,042 to 5,028 s each on 4 vCPUs (AMD EPYC, Intel Xeon).", "r²SCAN relaxation, 128 runs (162 atoms): 118 to 1,230 s each on 16 vCPUs (AMD EPYC, Intel Xeon).", "HSE06 single point, 4 runs (162 atoms): 370 to 527 s each on 16 vCPUs (AMD EPYC)."]}